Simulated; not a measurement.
{"formula": "Ba5Sb", "space_group": "C2/m", "property": "orbital make-up of the electronic states", "method": {"name": "r²SCAN, with Löwdin's projections of the states", "program": "our DFT code", "known_error": "In our tests on 61 crystals, our DFT code and VASP agreed within 0.05 eV on a centre and 1 point on a share nine times in ten, but another choice of orbitals often changes a share by 10 to 60% of itself, and typically moves a centre by 0.1 eV, or by 0.3 for an early metal's d and 0.7 for a metal's p."}, "notes": ["Our DFT code projects the states on free atoms' orbitals, made orthogonal by Löwdin's method, and our own script averages over energy, so counts and shares are approximate.", "A shell's centre is the mean energy of the middle 80% of its filled states, over all its element's atoms, and its marks are the means around their 10% and 90% points. Its count includes its share of the bonds, so a formally empty shell has one too.", "Energies are from the Fermi level, and states are counted down to −17 eV. A shell may have gaps between its marks, so its centre is a mean and needn't be a level. Weight in a distant band can pull a mark far out, and the centre too.", "Densities of states are of both spins, and are converged to about 5%, except beside narrow peaks and in dips. Those at the Fermi level are averaged over about 0.1 eV, so beside a steep edge they take in its tail.", "The rest of the states lies in shells that aren't named, such as most elements' outer s, or in no orbital, as between the atoms. Most metals' empty p shells aren't projected on, so their neighbours' counts and shares take in part of that weight.", "The empty d shell of Ba is projected on for the shares, and not for the counts.", "The d shell of Ba is wide enough to take in part of the neighbours' states, so its weight at the Fermi level can be too high.", "These states are calculated without spin–orbit coupling, which would split Ba 5p and Sb 5p."], "caution": "The crystal's structure or ground state is in some doubt; see the notes after the results.", "structure": {"cell": {"a": 15.456, "b": 4.514, "c": 11.147, "beta": 116.93}, "sites": [["Ba", "2a", 0, 0, 0], ["Ba", "4i", 0.3369, 0, 0.2329], ["Ba", "4i", 0.3793, 0, 0.6151], ["Sb", "2c", 0, 0, 0.5]], "relaxed_in": "r²SCAN", "starting_structure": "a calculated one from the Alexandria database"}, "values": {"filled_shells": {"Ba 5p": {"electrons_per_atom": 6.0, "centre_eV": -14.8, "lower_mark_eV": -15.1, "upper_mark_eV": -14.5}, "Sb 5s": {"electrons_per_atom": 1.9, "centre_eV": -8.88, "lower_mark_eV": -9.0, "upper_mark_eV": -7.8}, "Sb 5p": {"electrons_per_atom": 5.0, "centre_eV": -2.13, "lower_mark_eV": -2.7, "upper_mark_eV": -1.1}}, "states_at_the_fermi_level_per_eV_per_atom": 0.88, "mean_states_per_eV_per_atom_in_ranges_from_the_fermi_level": {"−1.5 to 0 eV": 0.77, "−0.3 to 0 eV": 0.74, "0 to 0.3 eV": 0.96, "0 to 1.5 eV": 1.53}, "shares_at_the_fermi_level_percent": {"Ba 5d": 77, "Sb 5p": 3, "the rest": 20}, "states_at_the_fermi_level_per_eV_per_atom_of_its_element": {"Ba 5d": 0.81, "Sb 5s": 0.016, "Sb 5p": 0.18}}, "ground_state": {"method": "r²SCAN", "program": "our DFT code", "energy_above_hull_meV_per_atom": 82, "magnetic_order": "ferromagnetic"}, "notes_on_the_results": {"notes": ["Within 1.5 eV of the Fermi level the density of states, per eV and atom and averaged over about 0.1 eV, is highest (2.03) at +1.30 eV. Within 1.5 eV of the Fermi level it is lowest (0.38) at the lower end of that range.", "The remaining notes are on the crystal's structure and ground state.", "DFT often gives a metal weak moments that the real one lacks, so this one's may not be real."]}, "run_times": {"this_property": ["Our DFT code, r²SCAN single point with density of states, 5 runs (6 atoms, 16×16×16 k-mesh for the density of states, spin-polarised): from 7.3 min to 34 min (both of those: 9×9×9 k-mesh) on 16 vCPUs, summing to 79 min.", "Our DFT code, r²SCAN single point with density of states (6 atoms, 13×13×13 k-mesh, 16×16×16 k-mesh for the density of states, spin-polarised): 13 min on 32 vCPUs (Intel Xeon).", "Our DFT code, r²SCAN single point with density of states, with its SCF unconverged (6 atoms, 13×13×13 k-mesh, 16×16×16 k-mesh for the density of states, spin-polarised): 15 min on 16 vCPUs (AMD EPYC).", "Together these used 32 vCPU-hours.", "Of these, the runs added for the analysis of the shells (methods run: r²SCAN) used 21 vCPU-hours.", "Of these, the runs added for the analysis of the Fermi level (methods run: r²SCAN) used 11 vCPU-hours.", "A calculation may also rest on runs that weren't added for it."]}}